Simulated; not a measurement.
{"formula": "PtHg", "space_group": "P4/mmm", "property": "sound speeds, the Debye temperature, and rough estimates of the thermal conductivity", "method": {"name": "Christoffel's equation for sound, starting from the crystal as relaxed in MS2", "program": "VASP 6.6.1", "run_in": "MS2", "by_quantity": ["Debye temperature, longitudinal speed of sound, transverse speed of sound: MS2, from the elastic constants"], "in_general": "The elastic constants, from strained cells in the ground state's own method, give the speeds and the Debye temperature. Cahill's model gives the conductivity of a glass, and Slack's formula a rough one for the crystal, with no scattering calculated and the anharmonicity guessed from Poisson's ratio. In our test on 51 measured crystals, with r²SCAN's elastic constants, Slack's was typically off by a factor of 2.6, either way. The ground state's own program gives the stresses. Our own scripts fit the elastic constants to them, and apply the published formulas."}, "values": {"longitudinal_sound_speed_of_a_polycrystal_in_km/s": 3.53, "shear_sound_speed_of_a_polycrystal_in_km/s": 1.47, "Debye_mean_of_the_sound_speeds_in_km/s": 1.65, "highest_sound_speed_in_any_direction_in_km/s": 3.67, "lowest_sound_speed_in_any_direction_in_km/s": 1.2, "acoustic_impedance_of_a_polycrystal_in_MRayl": 68.0, "Debye_temperature_from_the_elastic_constants_in_K": 191, "least_lattice_thermal_conductivity_at_300_K_by_Cahill's_model_in_W/(m_K)": 0.52, "lattice_thermal_conductivity_at_300_K_by_Slack's_formula_in_W/(m_K)": null}, "structure": {"cell": {"a": 2.962, "c": 3.888}, "sites": [["Pt", "1a", 0, 0, 0], ["Hg", "1d", 0.5, 0.5, 0.5]], "relaxed_in": "MS2", "starting_structure": "a measured one from the Crystallography Open Database"}, "notes_on_the_results": {"notes": ["Sound, from the elastic constants by VASP's MS2: in a polycrystal 3.53 km/s lengthwise and 1.47 in shear, from a bulk modulus of 184 GPa, a shear modulus of 41.8 GPa and a density of 19.26 g/cm³. Its acoustic impedance is 68.0 MRayl.", "The three waves' speeds in km/s are 3.66, 1.60 and 1.23 along a; 3.40, 1.60 and 1.60 along c. Over all directions they range from 1.20 to 3.67.", "Debye temperature: 191 K, from a mean speed of 1.65 km/s, which is over the single crystal's directions and weights the slowest waves most.", "Cahill's model gives 0.52 W/(m K) at 300 K for the conductivity that its lattice would have as a glass, which is roughly the least that it could have.", "In MS2 it is a metal, whose electrons carry and scatter heat, so Slack's estimate is left out."]}, "run_times": {"this_calculation": ["The learned potential PET-OMat, finite-difference Hessian to precondition DFT's relaxation, 4 runs (2 atoms): 1 s each on 4 vCPUs (Intel Xeon), summing to 4 s.", "VASP, MS2 relaxation in a fixed cell for the elastic constants, 4 runs (2 atoms, 16,464 k-points, 1 step): 3.0 to 48 min each on 32 vCPUs, summing to 67 min.", "Together these used 36 vCPU-hours."]}}